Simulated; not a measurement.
{"property": "capture of carriers at a defect's level", "host": "α-Al₂O₃", "formula": "Al2O3", "space_group": "R-3c", "defect": "N on a site of O", "symbol": "N_O", "level": "(+3/+2)", "series": ["Capture at the levels of N_O in α-Al₂O₃", "Capture at the (+3/+2) level of N_O in α-Al₂O₃, alone and with a neighbouring defect", "Capture at the (+3/+2) level of defects on a site of O in α-Al₂O₃", "Capture at the (+3/+2) level of N on an anion's site, in several hosts"], "method": "Every value is calculated by DFT, and not measured, in our plane-wave PAW DFT code. Each is under its method's name: the screened hybrid HSE06; DD-r²SCAN, which is r²SCAN with a share of 1/ε∞ = 0.322 of unscreened exact exchange; the middle-range hybrid HISS; or plain r²SCAN, whose gap is too narrow. The cell has 190 sites, on r²SCAN's lattice, with one mean-value k-point and smooth cutoffs centred on 510 eV (HSE06 and HISS) and 540 eV (DD-r²SCAN and r²SCAN). Each charge's start came from a search of many sites, shapes and spins in r²SCAN and HSE06, on an earlier build. HSE06 relaxed those starts. To find two states that a downhill path joins, one charge's structure is then given the other charge and relaxed. Each method relaxed both states at those spins, and followed each along the line through the minima, with closed shells kept unpolarised. Lower electronic states were searched for at both minima's structures, and not at the other points. The points take a looser SCF tolerance than the default, which moved a test's energy by under 0.2 meV. Where the carrier leaves its orbital on the defect, the difference of the two curves is extended as a straight line. Levels have Kumagai and Oba's correction (Phys. Rev. B 89, 195205), and count from that method's own band edges. The ions beyond the cell are added, as a second vibration that a point charge displaces, to the relaxation energies, Huang–Rhys factors, light, barriers and cross-sections. Cross-sections follow Alkauskas, Yan and Van de Walle (Phys. Rev. B 90, 075202), on each method's anharmonic curves. All take HSE06's electron–phonon coupling with the bands within 26 meV of the edge, uncorrected for the cell's charge, and a point charge's Sommerfeld factor at HSE06's harmonic mean mass. That analysis is by our own code. There is no spin–orbit coupling, dispersion term, vibrational entropy or narrowing of the gap by vibrations.", "lab_check": {"result": "This kind missed most of the marks that were set before it was compared with measurements. Only its levels passed. The figures are HSE06's, mostly for Si, Ge and GaN, and no gate oxide or silicon nitride was checked.", "levels": "Passed in HSE06 and DD-r²SCAN, and missed in the other two. 55 of 57 were found, and missed by 0.13 eV on average (10% of the gap), and by up to 0.67. DD-r²SCAN's missed by 0.13, HISS's by 0.18 and r²SCAN's by 0.28. Differences within a host missed by 0.14 eV, which is 90% of their mean size, though those over 0.2 eV had the right sign in 93% of pairs. The only three in oxides (Ga₂O₃ and ZnO) were all about 0.4 eV too shallow (34 to 71% of their depth). HSE06's gaps of GaN and AlN are 8% too narrow, and the other hybrids' 5 to 16% too wide. Oxides' gaps may be further off.", "relaxation_energies": "Missed. 20 were too large by 0.17 eV on average (53% of the measured mean), as an offset and not a factor, and the other hybrids' were larger still. In GaN about 0.07 eV of that comes from how the measured ones are defined. Changes within a host were good to 28%, and those over 0.1 eV had the right sign in 96% of pairs. Ten phonon energies were 37% too low, largely as they leave out the ions beyond the cell.", "light": "Missed. All 16 energies were too low, by 0.45 eV on average (17%; DD-r²SCAN's missed by 12% and HISS's by 11%) and by up to 1.3 in ZnO, though changes over 0.2 eV within a host all had the right sign. Ten widths in GaN were within 11% on average, but their order was unreliable.", "cross_sections": "Missed badly. 30 of 44 got a value. The 16 that release under three times their relaxation energy were off by a median factor of 10, and by up to 10⁵. The other 14 were off by a median factor of about 6,000, and by up to 10¹⁰ or more, nearly all too low, as were all 7 at attractive centres.", "barriers": "Missed. The cross-sections' own had a value for only 11, which missed by 0.02 eV on average, or as much as their size. Of the 16 classical barriers on the curves, 8 were under 0.1 eV, and the rest were 0.12 to 2.3 eV. So a high barrier or a small cross-section here doesn't show that the real capture is slow."}, "known_error": "A random sample, of 69 levels of 25 defects, was repeated in HSE06 in a cell about twice as large, at one k-point. In gaps over 2 eV the levels moved by 0.3% of the gap on average, the relaxation energies by 1.5% of their mean and the barriers by 5% of theirs. In narrower gaps those were 1.3%, 7% and 27%, the last mostly in a few cases. Cross-sections typically moved under twofold, but at worst by over 10⁵ (in Ge). By the later, fuller set of those repeats, about one in nine distances between the minima, and one in seven Huang–Rhys factors, moved by 10% or more. Searching 26 crossings in all coordinates changed their barriers by about 20% of their mean, and lowered 5 by over 0.1 eV. In a small cell, VASP's HSE06 repeated 172 sums of the two relaxation energies to 0.3% of their mean in the wider gaps, and to 0.5% in the narrower. In one more it ended in another electronic state, and was 55% higher. A barrier that rests on an extended curve is rough. Searching 61 defects again, with three times the random moves, found a lower state at 7 of their 183 stable charges (4%).", "definitions": "Q is the mass-weighted distance along the straight line from the higher charge's minimum (x = 0) to the lower's (x = 1). A charge's relaxation energy is its energy at the other's structure above its own minimum. Its phonon energy is from the cell's curvature along Q about that minimum, and its Huang–Rhys factor counts the phonons in its relaxation. A barrier on the curves is the least classical energy at which the two states meet, with the carrier at its band's edge. Tunnelling or a crossing off the line can make a real activation energy far lower, and a repulsive centre's field adds to it. Marcus's is (released − λ)²/4λ, for the mean relaxation energy λ, where the two are within twofold. A capture is inverted if it releases more than the final charge's relaxation energy. Light's energies are vertical ones, between the level and that band's edge. They're given where they lie in the gap and both charges keep the carrier on the defect, and don't show that it glows. A width is at half height, for a Gaussian. It takes one vibration along the line for all those in the cell, and so is narrower than they would give wherever soft and stiff ones both take part. A cross-section is for direct capture by many phonons alone, into one final structure, and is the coefficient over √(3kT/m), with the density-of-states mass. It leaves out capture through excited or hydrogen-like states, other vibrations, Auger capture and light, so a real one can be far larger. The carrier is taken to be in its band, though many oxides trap holes by themselves. A host's atom between the sites, with an empty site beside it, has sometimes just swung aside by about 1 Å, with its bonds whole. A small v is a vacancy.", "notes_with_values_in_HSE06_unless_they_name_another_method": ["Some of these results are doubtful; see the notes after them."], "band_gap_eV": {"HSE06": 8.11, "DD-r²SCAN": 10.15, "HISS": 9.45, "r²SCAN": 7.15}, "level_above_valence_band_eV": {"HSE06": 0.99, "DD-r²SCAN": 1.81, "HISS": 1.54, "r²SCAN": -0.06}, "distance_between_the_minima_u½Å": {"HSE06": 3.48, "DD-r²SCAN": 3.52, "HISS": 3.57, "r²SCAN": 3.35}, "longest_move_of_an_atom_Å": {"HSE06": 0.54, "DD-r²SCAN": 0.55, "HISS": 0.55, "r²SCAN": 0.53}, "part_of_each_relaxation_energy_from_ions_beyond_the_cell_eV": 0.39, "states": [{"charge": 3, "net_spin_μB": 0, "structure_in_HSE06": "One N lies between the sites, with 2 O at 1.45 to 1.47 Å and 3 Al at 2.09 to 2.28 Å. A 4-fold site of O is empty, 1.12 Å from the N. Of the host's other atoms, these have drawn apart: O–Al from 1.97 to 2.76 Å.", "relaxation_is_a_rough_one_from_an_extended_curve_in": "r²SCAN", "relaxation_energy_eV": {"HSE06": 2.43, "DD-r²SCAN": 2.86, "HISS": 2.98, "r²SCAN": 1.63}, "phonon_energy_meV": {"HSE06": 85, "DD-r²SCAN": 88, "HISS": 92, "r²SCAN": 75}, "Huang_Rhys_factor": {"HSE06": 28.0, "DD-r²SCAN": 32.0, "HISS": 32.0, "r²SCAN": 20.0}}, {"charge": 2, "net_spin_μB": 1, "structure_in_HSE06": "One N lies 0.65 Å from a 4-fold site of O, with 1 O at 1.43 Å and 3 Al at 1.96 to 2.11 Å. Of the host's other atoms, these have drawn apart: O–Al from 1.97 to 2.88 Å.", "relaxation_energy_eV": {"HSE06": 5.2, "DD-r²SCAN": 5.63, "HISS": 5.74, "r²SCAN": 4.95}, "phonon_energy_meV": {"HSE06": 50, "DD-r²SCAN": 53, "HISS": 53, "r²SCAN": 49}, "Huang_Rhys_factor": {"HSE06": 100.0, "DD-r²SCAN": 100.0, "HISS": 110.0, "r²SCAN": 96.0}}], "electron_capture": {"reaction": "N_O(+3) + e⁻ → N_O(+2)", "centre": "attractive", "energy_released_eV": {"HSE06": 7.12, "DD-r²SCAN": 8.34, "HISS": 7.91, "r²SCAN": 7.21}, "barrier_rests_on_an_extended_curve_in": "HSE06, DD-r²SCAN, HISS and r²SCAN", "Marcus's_barrier_eV": {"DD-r²SCAN": 0.99, "HISS": 0.72}, "emitted_light_eV": {"HSE06": 1.93, "DD-r²SCAN": 2.71, "HISS": 2.17, "r²SCAN": 2.25}, "its_width_at_0_K_eV": {"HSE06": 1.15, "DD-r²SCAN": 1.22, "HISS": 1.13, "r²SCAN": 1.3}, "doubts_on_the_cross_section": "In HSE06, HISS and r²SCAN the curves cross close to the minimum at which the coupling was taken, where a coupling that is linear in the move vanishes, so the cross-section may be off tenfold or more, mostly by being too small. An attractive centre often captures much faster through its hydrogen-like states.", "direct_multiphonon_cross_section_at_300_K_cm²": {"HSE06": 4.2e-15, "DD-r²SCAN": 7.7e-17, "HISS": 9.3e-16, "r²SCAN": 2.5e-15}, "its_range_among_the_hybrids_in_decades": 1.7, "in_HSE06": {"coupling_eV_per_u½Å": 0.7, "coupling_taken_at": "N_O(+3)", "Sommerfeld_factor_at_300_K": 30.0, "coefficient_at_300_K_cm³_per_s": 7.9e-08, "cross_section_cm²": {"150 K": 6.5e-15, "450 K": 4.7e-15}, "its_activation_energy_near_300_K_eV": 0.0}}, "hole_capture": {"reaction": "N_O(+2) + h⁺ → N_O(+3)", "centre": "repulsive", "energy_released_eV": {"HSE06": 0.99, "DD-r²SCAN": 1.81, "HISS": 1.54, "r²SCAN": -0.06}, "Marcus's_barrier_eV": {"DD-r²SCAN": 0.35, "HISS": 0.46}, "absorbed_light_that_frees_the_carrier_eV": {"HSE06": 6.19, "DD-r²SCAN": 7.44, "HISS": 7.28, "r²SCAN": 4.9}, "doubts_on_the_cross_section": "A point charge overstates the repulsion of so heavy or weakly screened a carrier.", "direct_multiphonon_cross_section_at_300_K_cm²": {"HSE06": "under 1e-24", "DD-r²SCAN": 1.8e-23, "HISS": "under 1e-24", "r²SCAN": "under 1e-24"}, "in_HSE06": {"coupling_eV_per_u½Å": 0.019, "coupling_taken_at": "N_O(+3)", "Sommerfeld_factor_at_300_K": 5.9e-06}}, "agreement_between_methods": {"the_level_lies": {"in the gap's lower half": "HSE06, DD-r²SCAN and HISS", "outside the gap": "r²SCAN"}, "the_lower_barrier_on_the_curves_is": {"the electron's": "HSE06 and r²SCAN", "the hole's": "DD-r²SCAN and HISS"}, "the_electron's_capture_is": {"inverted": "HSE06, DD-r²SCAN, HISS and r²SCAN"}, "the_hole's_capture_is": {"not inverted": "HSE06, DD-r²SCAN, HISS and r²SCAN"}, "range_of_λ_among_the_hybrids_as_percent_of_its_mean": 13}, "atoms_in_HSE06": {"orbital_that_takes_the_carrier": "By Löwdin's projections at x = 0.4 and one k-point, which can make like atoms differ, it has 52% on N1 (mostly p) and 30% on O2 (mostly p), and 0% on the half of the atoms that is furthest from the defect.", "bonds_and_near_distances_that_change_most_Å_from_+3_to_+2": ["O2–N1 1.473 → 2.406", "O2–Al7 2.460 → 2.006", "Al3–N1 2.276 → 2.062", "Al1–N1 2.092 → 1.958", "Al6–O2 1.986 → 1.859", "Al5–O4 1.844 → 1.956"], "columns": "atom | place at x = 0, in Å from the defect's middle | move to x = 1, in Å | moments at x = 0 and 1, in μB | Bader charges likewise", "nearest_atoms": ["N1 | 0.07 0.34 -0.44 | 0.14 -0.35 0.39 | 0.00 0.63 | -0.45 -0.79", "O1 | 1.13 -0.10 -1.33 | -0.03 0.01 0.16 | 0.00 0.08 | -1.10 -1.08", "O2 | -0.76 1.05 -1.43 | -0.32 0.03 -0.34 | 0.00 0.07 | -1.12 -1.67", "Al1 | 0.71 1.34 1.29 | 0.03 -0.05 0.04 | 0.00 0.02 | 2.58 2.58", "Al2 | -1.92 -0.29 -0.47 | 0.09 0.07 -0.06 | 0.00 0.02 | 2.57 2.58", "Al3 | 0.56 -1.82 -0.93 | -0.03 -0.02 0.02 | 0.00 0.02 | 2.58 2.58", "Al4 | 0.74 -1.70 1.91 | 0.02 0.01 -0.02 | 0.00 0.02 | 2.57 2.58", "O3 | 2.00 -1.57 0.45 | 0.06 -0.05 0.03 | 0.00 0.04 | -1.71 -1.70", "Al5 | 0.71 1.25 -2.70 | -0.15 -0.01 0.09 | 0.00 0.01 | 2.59 2.59", "Al6 | -1.74 2.64 -0.77 | 0.00 -0.08 -0.11 | 0.00 0.00 | 2.59 2.59", "Al7 | -1.77 -0.35 -3.18 | 0.01 0.11 0.06 | 0.00 0.00 | 2.58 2.59", "O4 | 2.13 1.10 -3.87 | -0.04 0.01 0.04 | 0.00 0.00 | -1.72 -1.72"]}, "curves_in_HSE06": {"columns": "x | Q in u½Å | the cell's energy in eV above its own minimum, of N_O(+3) | of N_O(+2). Brackets mark a point that the curve leaves out, as one charge's electrons are changing their state there or before it, and a dash one that wasn't obtained.", "points": ["-0.37 | -1.30 | 2.674 | –", "-0.30 | -1.04 | 1.455 | –", "-0.21 | -0.74 | 0.625 | –", "-0.16 | -0.56 | 0.313 | (5.614)", "0.00 | 0.00 | 0.000 | 4.801", "0.20 | 0.70 | 0.265 | 2.799", "0.40 | 1.39 | 0.772 | 1.403", "0.60 | 2.09 | 1.282 | 0.582", "0.80 | 2.79 | 1.697 | 0.143", "1.00 | 3.48 | 2.034 | 0.000", "1.20 | 4.18 | (2.395) | 0.145", "1.40 | 4.88 | (2.921) | 0.610", "1.60 | 5.59 | (3.711) | 1.412", "1.81 | 6.30 | (4.882) | 2.620"]}, "host_crystal": {"primitive_cell_Å": ["-4.7596 0.0000 0.0000", "2.3798 -4.1219 0.0000", "-2.3798 1.3740 4.3321"], "supercell_matrix": [[-2, -3, -1], [0, 2, -1], [3, 0, -1]], "nearest_image_Å": 12.7, "means_over_directions_in_r²SCAN": {"optical_permittivity": 3.1, "static_permittivity": 10.1, "mean_longitudinal_optical_phonon_meV": 108}, "masses_of_one_band_and_valley_in_HSE06": {"electron": {"density_of_states": 0.38, "harmonic_mean": 0.38}, "hole": {"density_of_states": 2.1, "harmonic_mean": 0.9}}}, "notes_on_the_results": {"notes_with_values_in_HSE06_unless_they_name_another_method": ["In N_O(+3), N has left its site.", "At the other charge's structure N_O(+3) has a lower electronic state than the one whose values are given: by 0.34 eV in HSE06 (net spin 2 μB), 0.55 eV in DD-r²SCAN (net spin 2 μB) and 0.45 eV in HISS (net spin 2 μB).", "In r²SCAN the level lies outside the gap, so one of the two charges would give up its carrier to a band."]}, "run_times": ["HSE06 relaxation and search for lower electronic states in our DFT code, 3 runs (190 atoms): 25 to 33 s each on one H100.", "HSE06 in our DFT code: both charges' relaxations, the points of both curves, and the searches for lower electronic states (190 atoms): 187 s on one H100.", "HSE06 relaxation of the perfect supercell, and band edges in the primitive cell, in our DFT code (190 atoms): 22 s on one H200.", "HSE06 electron–phonon couplings with the band edges in our DFT code (190 atoms): 49 s on one H100.", "DD-r²SCAN in our DFT code: both charges' relaxations, the points of both curves, and the searches for lower electronic states (190 atoms): 217 s on one H100.", "DD-r²SCAN relaxation of the perfect supercell, and band edges in the primitive cell, in our DFT code (190 atoms): 14 s on one H200.", "HISS in our DFT code: both charges' relaxations, the points of both curves, and the searches for lower electronic states (190 atoms): 312 s on one H100.", "HISS relaxation of the perfect supercell, and band edges in the primitive cell, in our DFT code (190 atoms): 28 s on one H200.", "r²SCAN in our DFT code: both charges' relaxations, the points of both curves, and the searches for lower electronic states (190 atoms): 692 s on 32 vCPUs (AMD EPYC 9755).", "r²SCAN relaxation of the perfect supercell, and band edges in the primitive cell, in our DFT code (190 atoms): 12 s on 32 vCPUs (AMD EPYC)."]}